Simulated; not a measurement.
{"formula": "MnSe2O5", "space_group": "C2/c", "property": "magnetic ordering temperature, exchange couplings and magnons", "method": {"name": "r²SCAN+U (U = 1.7 eV on Mn) fit to collinear orders' energies, with a classical Monte Carlo", "program": "The DFT code and UppASD 6.0.2", "known_error": "On oxides and fluorides with a U it was mostly too low, and came within a quarter of the measured ordering temperature for 7 of 9 in our first test but only 1 of 11 in a second, where it gave 0.1 to 2 times the measured one, and it was far too high for a ferromagnetic iodide."}, "notes": ["The couplings are from the energies of collinear orders, with the relaxed crystal held. 16 runs were made, in cells of up to 32 atoms. The k-meshes have 24 to 45 points.", "The magnons are from linear spin-wave theory without anisotropy.", "The Curie–Weiss temperature is much rougher than an ordering temperature, and can have the wrong sign where couplings compete.", "A coupling's neighbours are the number of such pairs that an atom of its first site has, on average.", "With the same couplings, quantum spins S would have mean-field and Curie–Weiss temperatures (S + 1)/S times as large as these classical ones.", "With a U the couplings and magnons may still be too strong. Classical spins order too low, which can hide that in the temperature.", "The remaining notes are on the crystal's structure and ground state.", "In our tests on oxides of divalent Mn or Ni, the gap in r²SCAN with a U was mostly too narrow, by up to 1.8 eV.", "r²SCAN+U can choose the wrong magnetic order, or give one to a crystal that really has none."], "caution": "Some of these results are doubtful; see the notes after them.", "values": {"neel_temperature_K": 7.1, "mean_field_temperature_K": 11, "curie_weiss_temperature_K": -9.0, "model_keeps_the_order": true, "magnon_bandwidth_meV": 1.3, "fastest_magnon_speed_km_per_s": 0.87, "slowest_magnon_speed_km_per_s": 0.12, "mean_spins_with_what_they_induce_μB": {"Mn": 5.0}, "chief_couplings": [{"pair": "Mn–Mn", "distance_Å": 3.44, "neighbours": 2, "spins": "parallel", "J_meV": 0.14}, {"pair": "Mn–Mn", "distance_Å": 5.22, "neighbours": 2, "spins": "opposed", "J_meV": 0.07}, {"pair": "Mn–Mn", "distance_Å": 6.79, "neighbours": 4, "spins": "opposed", "J_meV": -0.65}, {"pair": "Mn–Mn", "distance_Å": 7.04, "neighbours": 2, "spins": "opposed", "J_meV": -0.07}]}, "structure": {"cell": {"a": 8.039, "b": 10.951, "c": 5.881, "beta": 118.28}, "sites": [["Mn", "4e", 0, 0.0815, 0.25], ["Se", "8f", 0.1492, 0.3577, 0.1217], ["O", "4e", 0, 0.4203, 0.25], ["O", "8f", 0.154, 0.0663, 0.6712], ["O", "8f", 0.1901, 0.2146, 0.2282]], "relaxed_in": "r²SCAN+U (U = 1.7 eV on Mn)", "starting_structure": "a calculated one from the Materials Project"}, "ground_state": {"method": "r²SCAN+U", "program": "dft", "energy_above_hull_meV_per_atom": 0, "magnetic_order": "antiferromagnetic"}, "notes_on_the_results": {"notes": ["They are fitted to E = −Σ J e·e over pairs of unit vectors, so a positive J favours parallel spins. There are 7 couplings, out to 7.4 Å, which take in those of longer bonds. Of the couplings, 3 are too small to tell from none, and taken as none. The fit misses the energies by 0.07 meV per spin, where those energies span 2.9 meV per spin. So large a misfit could hide weak couplings that matter, so the results are rough.", "All of one atom's couplings add up to: Mn +2.88 meV. In such a sum each counts as positive where it favours this order. In the model, parallel spins lie 2.6 meV per spin above this order, with the structure held.", "In the model this order is stable against every small turn, so no spiral, canting or other order lies lower."]}, "run_times": {"this_property": ["r²SCAN+U single point, 14 runs (32 atoms, 24 k-points, spin-polarised): 9 to 19 s each on 16 vCPUs (AMD EPYC), summing to 2.9 min.", "r²SCAN+U single point, 2 runs (16 atoms, 45 k-points, spin-polarised): 19 to 27 s each on 4 vCPUs (AMD EPYC).", "UppASD, classical Heisenberg Monte Carlo temperature scan with the model's ground state and spin waves (4 spins and 20 couplings per cell, supercells of some thousands of spins): 29 s on 16 vCPUs (AMD EPYC).", "Together these used 57 vCPU-minutes."]}}